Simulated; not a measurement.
{"formula": "Cs2LiMnCl6", "space_group": "C2/m", "property": "refractive index and optical absorption", "method": {"name": "r²SCAN+U+rVV10 by independent particles, moved to HSE06's gap, without excitons, local fields, phonons or spin–orbit coupling", "program": "dft", "known_error": "We have no test on magnets, and in our tests on 54 other crystals with direct gaps over 1.2 eV, it missed the refractive index measured below the gap by 3% on average."}, "notes": ["HSE06 can hold up moments and open a false gap in a compound that is really a metal, as many with one d electron or a mixed valence are.", "The onsets share the error of HSE06's gap. In our tests on 44 magnetic insulators of 3d metals, HSE06 missed the measured gap, mostly an edge of absorption, by 0.7 eV on average, and was usually too wide.", "Coordinates of k are in the reciprocal axes of the conventional cell.", "The remaining notes are on the crystal's structure and ground state.", "In our tests on five chlorides and bromides, the gap in r²SCAN with a U was up to 1.5 eV too narrow.", "r²SCAN+U+rVV10 can choose the wrong magnetic order, or give one to a crystal that really has none."], "caution": "Some of these results are doubtful; see the notes after them.", "values": {"refractive_index_at_long_wavelengths": 1.84, "electronic_permittivity": 3.38, "refractive_index_at_589_nm": 1.73, "refractive_index_at_589_nm_by_polarisation": {"at 11° from a": 1.48, "along b": 1.77, "at 12° from c": 1.9}, "birefringence_at_long_wavelengths": 0.132, "birefringence_at_589_nm": 0.413, "abbe_number": null, "onset_of_direct_absorption_at_1_per_μm_eV": 1.75, "onset_above_band_gap_eV": 0.13, "onset_of_direct_absorption_at_10_per_μm_eV": 2.69, "direct_absorption_at_589_nm_per_μm": 1.8, "efficiency_of_an_ideal_solar_cell_0.5_μm_thick_by_direct_absorption_percent": 18.3}, "structure": {"cell": {"a": 12.533, "b": 7.021, "c": 6.028, "beta": 90.7}, "sites": [["Cs", "4i", 0.3278, 0, 0.753], ["Li", "2a", 0, 0, 0], ["Mn", "2c", 0, 0, 0.5], ["Cl", "4i", 0.1634, 0, 0.2458], ["Cl", "8j", 0.0749, 0.2341, 0.7261]], "relaxed_in": "r²SCAN+U+rVV10 (U = 1.7 eV on Mn)", "starting_structure": "a calculated one, made by putting other elements into a structure from the Materials Project or the Crystallography Open Database and relaxing it with the learned potential PET-OMat"}, "ground_state": {"method": "r²SCAN+U+rVV10", "program": "dft", "energy_above_hull_meV_per_atom": 0, "magnetic_order": "ferromagnetic", "kind_of_order_is_decided_in_this_method": false}, "notes_on_the_results": {"notes": ["Every transition is moved up by 1.10 eV, which makes the least direct gap 1.75 eV, as in HSE06. The band gap in HSE06 is 1.62 eV, and without phonons nothing is absorbed between the two.", "The transition across r²SCAN+U+rVV10's least direct gap, at a point near k = (0, 0.41, 0.24), is weak: its Kane energy 2|p|²/m is 0.08 eV, as a mean over polarisations. No transition at that point up to 3.0 eV higher has a mean Kane energy of 1 eV.", "Some polarisation reaches 1 per μm at 1.75 eV, but from 2.21 to 2.56 eV none does, and only at 2.68 eV do they all. The first polarisation lies nearly perpendicular to the bc plane and the last at 41° from c, 52° apart. In between, the strongest absorption falls back to 0.00 per μm, at 2.40 eV.", "Up to 9 eV, the mean ε₂, smoothed by 0.1 eV, has 6 peaks, of which the lowest in energy and the most prominent are 1.3 at 2.8 eV, 2.6 at 4.9 eV, 1.3 at 5.5 eV and 1.7 at 6.3 eV.", "Light of 589 nm lies above the direct gap, so the index there is the real part of a complex one, which we haven't tested and which can change fast with the wavelength. The mean index rises by 0.3004 from 656 to 486 nm, for an Abbe number of 2.4, which doesn't count, since the crystal absorbs at or near those wavelengths.", "Sunlight (AM1.5G) offers 24.9 mA/cm² above the band gap of 1.62 eV, of which a film 500 nm thick on a mirror, with no reflection at its front, absorbs 15.2 by direct transitions. With only the radiative loss of a perfect absorber with that gap, a film's efficiency would be 18.3%. That is as uncertain as the absorption near the edge.", "The shift exceeds the gap that it corrects, so the strength of the absorption near the edge is uncertain. Where that absorption is strong, the index is uncertain too, even at long wavelengths. In a magnet one shift for all transitions is crude, and those within an ion's own shell, which colour many such crystals, are missing.", "A weaker band lies below the main absorption, and the onset at 1 per μm may be either's.", "The remaining notes are on the crystal's structure and ground state.", "The crystal's relaxation began in space group P-3m1 with 10 atoms in the primitive cell, and didn't keep that symmetry.", "The magnetic order is undecided, since the lowest states are too close to rank with confidence."]}, "run_times": {"this_property": ["HSE06 single point with band energies (10 atoms, 30 k-points, bands at 10 k-points, spin-polarised): 28 s on 16 vCPUs (AMD EPYC).", "r²SCAN+U+rVV10 single point with independent-particle optics (10 atoms, 162 k-points, 95 bands, k·p interpolation between the k-points, spin-polarised): 42 s on 16 vCPUs (AMD EPYC).", "r²SCAN+U+rVV10 single point with independent-particle optics (10 atoms, 162 k-points, 1 k-point for the optics, 21 empty bands, spin-polarised): 30 s on 16 vCPUs (AMD EPYC).", "Together these used 27 vCPU-minutes."]}}